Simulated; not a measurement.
{"material": "NbPt₂ on 3C-SiC(110)", "family": "contacts to silicon carbide", "design": {"semiconductor": "3C-SiC", "face": "(110)", "contact": "NbPt2"}, "name": "NbPt₂ on 3C-SiC(110)", "semiconductor": "3C-SiC", "semiconductor_face": "(110)", "contact": "NbPt2", "contact_structure": "relaxed from COD 1523673", "contact_space_group": "Immm", "spin": "none, so any magnetic order is left out", "terminating_element": null, "segregated_element": null, "method": "Periodic cells of alternating semiconductor and contact, each with two interfaces and its own orientation of the contact, which takes the strain. The learned potential PET-MAD chose each cell's endings and arrangement. Our DFT code then relaxed all but the semiconductor's middle in r²SCAN (PAW, 480 eV). A barrier joins r²SCAN's Fermi level to the bulk's HSE06 band edges through the electrostatic potential in that middle, with spin–orbit coupling in the valence edge. It and the interface energy are means of the cell's two interfaces. The interface energy is against the bulk semiconductor and the strained contact, whose strain energy is the learned potential's, at the chemical potentials given, which are in the middle of any range that is left free, and against the pure element for any added atoms. That with no reservoir has each cell at the potentials that favour it least, of those that the two crystals allow. A relaxation has settled once its forces are under 0.12 eV/Å and the next step promises under 0.03 eV, or once they are under 0.35 eV/Å and two steps have gained under 0.03 eV.", "check_against_measurements": {"summary": "This method failed its comparison with measurements on such contacts. Against 8 published barriers of cleanly laid or reacted contacts on bare 6H-SiC, it was 0.39 eV off (root mean square), and 0.18 eV too high on average. Seven more, on oxygen-covered 3C-SiC, were 0.71 eV too low. Over all 15, the difference between two contacts was 0.51 eV off, which is worse than the 0.41 eV of predicting none, and had the right sign in only 12 of 23 pairs that differ by 0.2 eV or more. Most compounds, and interface energies, are unchecked. The calculated gaps are 0.11 to 0.14 eV under the measured ones in Hara's thesis (Kyoto University). So these values are this method's, and aren't known to be a real contact's.", "properties": {}}, "notes": ["with one cell, the barrier is that of the arrangement found, and another search could give a different one", "every interface is clean and at 0 K; the search lets the outer 3 to 4 Å of each crystal mix, which for a reactive metal can take up most or all of the contact, as that may be only 11 Å thick", "the search is short and can miss the lowest arrangement, and the barriers have no image lowering or band bending", "the k-mesh is shifted to leave out the zone's centre, so states at a band's very edge aren't sampled; a negative barrier means that the Fermi level lies in the band, and its size is rough", "VASP supplied the band edges' small steps from the k-mesh to the true extrema, and the spin–orbit shift"], "electron_barrier_eV": 0.66, "hole_barrier_eV": 1.56, "hse06_band_gap_eV": 2.22, "interface_energy_J_per_m2": 1.83, "interface_energy_with_no_reservoir_J_per_m2": 2.3, "values_are": "means over the cells", "cells_without_a_result": 0, "barrier_standard_error_eV": 0.27, "barrier_standard_error_is": "from the 0.27 eV by which such a contact's cells usually scatter", "chemical_potentials_against_the_elements_eV": {"Si": -0.36, "C": -0.36, "Nb": -1.16, "Pt": -0.58}, "cells": [{"contact_face": "(101)", "contact_strains_percent": [3.4, -2.9], "area_angstrom2": 53.6, "formula": "C53Nb15Pt33Si57", "electron_barrier_eV": 0.66, "hole_barrier_eV": 1.56, "interface_energy_J_per_m2": 1.83, "rough_electron_barriers_at_the_semiconductors_upper_and_lower_faces_from_the_field_in_its_middle_eV": [0.81, 0.51], "k_mesh": [4, 4, 1], "largest_force_eV_per_angstrom": 0.104, "relaxation_settled": true, "thickest_mixed_layer_angstrom": 0.9, "contact_atoms": 48, "contact_atoms_over_3.6_angstrom_from_the_semiconductors": 29, "structure_from_the_learned_potential": {"lattice_angstrom": [[6.157, 4.354, 0.0], [-6.157, 4.354, 0.0], [-0.405, 3.417, 36.05]], "species": ["Pt", "Pt", "Pt", "Nb", "Nb", "Nb", "Pt", "Pt", "Pt", "Si", "Pt", "Pt", "Pt", "Si", "Si", "Si", "C", "Si", "C", "Si", "Si", "Si", "Si", "C", "C", "C", "C", "C", "Si", "Si", "C", "C", "Si", "Si", "Si", "C", "Si", "C", "Si", "C", "Si", "C", "Si", "C", "Si", "C", "Si", "C", "Si", "C", "Si", "C", "Si", "C", "Si", "C", "Si", "C", "Si", "C", "Si", "C", "Si", "C", "Si", "C", "Si", "C", "Si", "C", "Si", "C", "Si", "C", "Si", "C", "Si", "C", "Si", "C", "Si", "C", "Si", "C", "Si", "C", "Si", "C", "Si", "C", "Si", "C", "Si", "C", "Si", "C", "Si", "C", "Si", "Si", "Si", "C", "C", "C", "C", "Si", "C", "C", "C", "Si", "Si", "Si", "Si", "C", "Si", "Si", "Si", "C", "C", "C", "C", "Si", "Pt", "Pt", "Pt", "Nb", "Nb", "Nb", "Pt", "Pt", "Pt", "Pt", "Pt", "Pt", "Nb", "Nb", "Nb", "Pt", "Pt", "Pt", "Pt", "Pt", "Pt", "Nb", "Nb", "Nb", "Pt", "Pt", "Pt", "Pt", "Pt", "Pt", "Nb", "Nb", "Nb", "Pt", "Pt", "Pt"], "cartesian_positions_angstrom": [[-0.136, 6.835, -13.868], [-2.173, 2.486, -13.83], [1.92, 2.455, -13.805], [-2.2, 5.141, -13.166], [2.065, 5.069, -13.14], [-0.126, 0.775, -13.071], [-0.148, 3.502, -12.151], [-4.297, 3.436, -12.064], [3.97, 3.408, -12.049], [0.399, 6.064, -11.411], [1.697, 1.678, -10.851], [-1.595, 1.477, -10.744], [-1.717, 5.52, -10.526], [-5.986, 4.249, -10.276], [-2.856, 3.546, -10.23], [2.936, 4.236, -10.088], [1.417, 5.307, -9.914], [0.056, 4.07, -9.911], [0.036, 7.67, -8.555], [1.584, 2.196, -8.515], [-1.546, 6.604, -8.477], [1.496, 6.468, -8.449], [-1.55, 2.131, -8.431], [3.09, 3.338, -8.433], [-3.123, 3.172, -8.426], [-0.018, 3.184, -8.332], [-4.598, 5.441, -6.974], [-1.539, 5.457, -6.954], [0.019, 0.008, -6.968], [-3.077, 4.353, -6.967], [4.619, 5.408, -6.912], [1.514, 5.434, -6.887], [3.064, 4.368, -6.895], [-0.013, 4.351, -6.882], [1.538, 6.541, -5.376], [-0.003, 3.255, -5.368], [-1.54, 6.534, -5.393], [-3.073, 3.272, -5.404], [-1.539, 2.174, -5.381], [3.074, 3.26, -5.382], [1.542, 2.17, -5.397], [0.002, 7.628, -5.412], [-3.079, 4.354, -3.848], [1.539, 5.442, -3.848], [0.0, 0.0, -3.848], [-1.539, 5.442, -3.848], [0.0, 4.354, -3.848], [-1.539, 1.088, -3.848], [3.079, 4.354, -3.848], [1.539, 1.088, -3.848], [-1.539, 6.531, -2.309], [-3.079, 3.265, -2.309], [1.539, 2.177, -2.309], [0.0, 7.619, -2.309], [1.539, 6.531, -2.309], [0.0, 3.265, -2.309], [-1.539, 2.177, -2.309], [3.079, 3.265, -2.309], [-6.157, 4.354, -0.77], [-1.539, 5.442, -0.77], [3.079, 4.354, -0.77], [1.539, 1.088, -0.77], [-3.079, 4.354, -0.77], [1.539, 5.442, -0.77], [0.0, 4.354, -0.77], [-1.539, 1.088, -0.77], [1.539, 2.177, 0.77], [0.0, 7.619, 0.77], [-1.539, 2.177, 0.77], [3.079, 3.265, 0.77], [-1.539, 6.531, 0.77], [-3.079, 3.265, 0.77], [1.539, 6.531, 0.77], [0.0, 3.265, 0.77], [3.079, 4.354, 2.309], [1.539, 1.088, 2.309], [0.0, 4.354, 2.309], [-1.539, 1.088, 2.309], [-6.157, 4.354, 2.309], [-1.539, 5.442, 2.309], [-3.079, 4.354, 2.309], [1.539, 5.442, 2.309], [-1.539, 2.177, 3.848], [3.079, 3.265, 3.848], [1.539, 6.531, 3.848], [0.0, 3.265, 3.848], [1.539, 2.177, 3.848], [0.0, 7.619, 3.848], [-1.539, 6.531, 3.848], [-3.079, 3.265, 3.848], [0.0, 4.358, 5.392], [-1.535, 1.086, 5.38], [-3.082, 4.347, 5.396], [1.54, 5.446, 5.404], [3.079, 4.358, 5.392], [-4.618, 5.438, 5.377], [0.003, -0.007, 5.396], [-1.543, 5.44, 5.38], [1.539, 2.189, 6.894], [-1.547, 6.533, 6.912], [-1.531, 2.178, 6.914], [3.076, 3.272, 6.932], [0.001, 3.273, 6.931], [-3.08, 3.255, 6.946], [0.003, 7.608, 6.947], [1.54, 6.518, 6.967], [1.54, 1.091, 8.412], [-1.555, 5.418, 8.418], [-1.524, 1.063, 8.42], [-3.088, 4.341, 8.502], [-6.146, 4.34, 8.503], [3.088, 4.349, 8.504], [-0.009, 4.349, 8.504], [1.539, 5.422, 8.544], [1.539, 2.232, 9.88], [-1.518, 6.481, 9.954], [-1.561, 2.128, 9.954], [-3.097, 3.267, 10.039], [0.018, 7.619, 10.041], [-0.038, 3.262, 10.049], [3.116, 3.263, 10.05], [1.541, 6.524, 10.123], [3.663, 4.86, 11.505], [-0.581, 4.86, 11.506], [-4.616, 5.024, 11.609], [-2.597, 3.304, 12.208], [-0.482, 7.654, 12.21], [1.541, 3.244, 12.336], [1.54, 5.953, 12.904], [-2.498, 5.877, 13.204], [-0.579, 1.523, 13.2], [3.552, 4.081, 14.131], [-4.618, 4.043, 14.13], [-0.471, 4.082, 14.126], [-2.558, 2.355, 15.019], [1.541, 2.344, 15.012], [-0.522, 6.706, 15.028], [-2.566, 4.974, 15.91], [1.539, 5.007, 15.853], [-0.513, 0.622, 15.903], [3.594, 3.224, 16.798], [1.54, 7.573, 16.806], [-0.513, 3.226, 16.783], [3.591, 5.862, 17.681], [1.54, 1.511, 17.685], [-0.511, 5.859, 17.696], [-2.568, 4.148, 18.584], [1.536, 4.149, 18.57], [5.651, 4.148, 18.573], [-2.563, 6.754, 19.483], [1.541, 6.747, 19.494], [-0.508, 2.402, 19.45], [3.591, 5.042, 20.296], [-4.614, 5.037, 20.328], [-0.514, 5.046, 20.339], [-2.529, 3.299, 21.266], [1.519, 3.304, 21.274], [-0.5, 7.676, 21.25]]}, "structure_relaxed_in_r2scan": {"lattice_angstrom": [[6.157, 4.354, 0.0], [-6.157, 4.354, 0.0], [-0.421, 3.408, 36.004]], "species": ["Pt", "Pt", "Pt", "Nb", "Nb", "Nb", "Pt", "Pt", "Pt", "Si", "Pt", "Pt", "Pt", "Si", "Si", "Si", "C", "Si", "C", "Si", "Si", "Si", "Si", "C", "C", "C", "C", "C", "Si", "Si", "C", "C", "Si", "Si", "Si", "C", "Si", "C", "Si", "C", "Si", "C", "Si", "C", "Si", "C", "Si", "C", "Si", "C", "Si", "C", "Si", "C", "Si", "C", "Si", "C", "Si", "C", "Si", "C", "Si", "C", "Si", "C", "Si", "C", "Si", "C", "Si", "C", "Si", "C", "Si", "C", "Si", "C", "Si", "C", "Si", "C", "Si", "C", "Si", "C", "Si", "C", "Si", "C", "Si", "C", "Si", "C", "Si", "C", "Si", "C", "Si", "Si", "Si", "C", "C", "C", "C", "Si", "C", "C", "C", "Si", "Si", "Si", "Si", "C", "Si", "Si", "Si", "C", "C", "C", "C", "Si", "Pt", "Pt", "Pt", "Nb", "Nb", "Nb", "Pt", "Pt", "Pt", "Pt", "Pt", "Pt", "Nb", "Nb", "Nb", "Pt", "Pt", "Pt", "Pt", "Pt", "Pt", "Nb", "Nb", "Nb", "Pt", "Pt", "Pt", "Pt", "Pt", "Pt", "Nb", "Nb", "Nb", "Pt", "Pt", "Pt"], "cartesian_positions_angstrom": [[-0.095, 6.836, -13.834], [-2.182, 2.504, -13.834], [1.936, 2.475, -13.8], [-2.178, 5.152, -13.198], [2.126, 5.054, -13.085], [-0.105, 0.778, -13.08], [-0.134, 3.495, -12.196], [-4.276, 3.451, -12.042], [4.009, 3.386, -12.066], [0.363, 6.08, -11.434], [1.675, 1.737, -10.836], [-1.591, 1.458, -10.747], [-1.746, 5.5, -10.538], [-5.951, 4.266, -10.255], [-2.836, 3.507, -10.199], [2.927, 4.211, -10.096], [1.405, 5.306, -9.954], [0.057, 4.04, -9.944], [0.036, 7.659, -8.56], [1.571, 2.207, -8.491], [-1.556, 6.596, -8.475], [1.499, 6.464, -8.455], [-1.55, 2.123, -8.431], [3.086, 3.337, -8.425], [-3.126, 3.165, -8.406], [-0.025, 3.192, -8.334], [-4.602, 5.44, -6.962], [-1.543, 5.456, -6.952], [0.019, 0.002, -6.962], [-3.086, 4.349, -6.954], [4.624, 5.408, -6.908], [1.512, 5.432, -6.894], [3.07, 4.372, -6.893], [-0.017, 4.352, -6.885], [1.538, 6.538, -5.381], [-0.005, 3.257, -5.368], [-1.542, 6.534, -5.394], [-3.073, 3.268, -5.397], [-1.537, 2.175, -5.384], [3.074, 3.262, -5.38], [1.54, 2.175, -5.397], [0.002, 7.622, -5.408], [-3.079, 4.354, -3.848], [1.539, 5.442, -3.848], [0.0, 0.0, -3.848], [-1.539, 5.442, -3.848], [0.0, 4.354, -3.848], [-1.539, 1.088, -3.848], [3.079, 4.354, -3.848], [1.539, 1.088, -3.848], [-1.539, 6.531, -2.309], [-3.079, 3.265, -2.309], [1.539, 2.177, -2.309], [0.0, 7.619, -2.309], [1.539, 6.531, -2.309], [0.0, 3.265, -2.309], [-1.539, 2.177, -2.309], [3.079, 3.265, -2.309], [-6.157, 4.354, -0.77], [-1.539, 5.442, -0.77], [3.079, 4.354, -0.77], [1.539, 1.088, -0.77], [-3.079, 4.354, -0.77], [1.539, 5.442, -0.77], [0.0, 4.354, -0.77], [-1.539, 1.088, -0.77], [1.539, 2.177, 0.77], [0.0, 7.619, 0.77], [-1.539, 2.177, 0.77], [3.079, 3.265, 0.77], [-1.539, 6.531, 0.77], [-3.079, 3.265, 0.77], [1.539, 6.531, 0.77], [0.0, 3.265, 0.77], [3.079, 4.354, 2.309], [1.539, 1.088, 2.309], [0.0, 4.354, 2.309], [-1.539, 1.088, 2.309], [-6.157, 4.354, 2.309], [-1.539, 5.442, 2.309], [-3.079, 4.354, 2.309], [1.539, 5.442, 2.309], [-1.539, 2.177, 3.848], [3.079, 3.265, 3.848], [1.539, 6.531, 3.848], [0.0, 3.265, 3.848], [1.539, 2.177, 3.848], [0.0, 7.619, 3.848], [-1.539, 6.531, 3.848], [-3.079, 3.265, 3.848], [0.0, 4.358, 5.391], [-1.537, 1.087, 5.381], [-3.08, 4.348, 5.396], [1.539, 5.447, 5.404], [3.077, 4.358, 5.391], [-4.617, 5.436, 5.375], [0.002, -0.006, 5.396], [-1.542, 5.442, 5.382], [1.539, 2.182, 6.893], [-1.549, 6.533, 6.915], [-1.531, 2.179, 6.914], [3.073, 3.271, 6.929], [0.005, 3.27, 6.928], [-3.08, 3.257, 6.948], [0.0, 7.611, 6.948], [1.539, 6.522, 6.97], [1.538, 1.082, 8.413], [-1.55, 5.424, 8.424], [-1.53, 1.071, 8.424], [-3.08, 4.346, 8.499], [-6.157, 4.346, 8.498], [3.084, 4.351, 8.494], [-0.005, 4.351, 8.493], [1.54, 5.43, 8.542], [1.538, 2.227, 9.884], [-1.53, 6.476, 9.967], [-1.55, 2.124, 9.967], [-3.096, 3.269, 10.056], [0.018, 7.623, 10.057], [-0.04, 3.268, 10.031], [3.118, 3.269, 10.035], [1.54, 6.52, 10.132], [3.685, 4.858, 11.509], [-0.603, 4.854, 11.505], [-4.612, 5.072, 11.638], [-2.621, 3.316, 12.208], [-0.455, 7.672, 12.2], [1.546, 3.271, 12.38], [1.537, 5.929, 12.901], [-2.486, 5.839, 13.265], [-0.577, 1.484, 13.263], [3.553, 4.064, 14.157], [-4.614, 4.035, 14.129], [-0.469, 4.062, 14.161], [-2.552, 2.355, 15.019], [1.547, 2.35, 15.002], [-0.533, 6.708, 15.024], [-2.567, 4.971, 15.938], [1.537, 5.006, 15.838], [-0.501, 0.617, 15.922], [3.591, 3.238, 16.796], [1.539, 7.577, 16.794], [-0.51, 3.235, 16.791], [3.578, 5.874, 17.666], [1.543, 1.511, 17.676], [-0.504, 5.876, 17.695], [-2.57, 4.158, 18.566], [1.537, 4.159, 18.535], [5.654, 4.162, 18.552], [-2.567, 6.77, 19.443], [1.55, 6.76, 19.45], [-0.507, 2.418, 19.426], [3.593, 5.051, 20.258], [-4.612, 5.038, 20.341], [-0.516, 5.06, 20.3], [-2.535, 3.307, 21.212], [1.516, 3.314, 21.226], [-0.508, 7.684, 21.186]]}}], "notes_on_the_results": {"notes": ["the search could add or remove atoms at the chemical potentials given, as if from a reservoir, and the interface energy includes what that gained; had the two crystals been their only source, with pure elements left over, the same cells would give 2.30 J/m², or less if those elements reacted in turn"]}, "run_times": ["structure search with the learned potential PET-MAD, 2 runs (128 to 158 atoms): 544 to 717 s each on 16 vCPUs (AMD EPYC).", "r²SCAN relaxation in our DFT code (158 atoms): 113 s on 16 vCPUs (AMD EPYC).", "r²SCAN single point in our DFT code (158 atoms): 1,064 s on 16 vCPUs (Intel Xeon)."]}